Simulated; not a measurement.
{"formula": "Sc2(TeO3)3", "space_group": "P2_1/c", "property": "electronic permittivity and Born charges", "method": {"name": "HSE06 perturbation theory, with the ions held, on the structure from r²SCAN", "program": "dft", "known_error": "In our tests of HSE06 on 19 crystals without moments, the electronic permittivity was typically 2% from the measured one, and at worst 35% too low."}, "notes": ["The indices and the reflectance, at normal incidence, hold well below the gap and above the vibrations, and the polarisability is by Clausius and Mossotti's relation. A single permittivity is a mean over directions, and the single index and the reflectance follow from the mean electronic permittivity. The principal indices are listed lowest first, and the birefringence is their spread.", "Tensors have x along a and y in the plane of a and b, and a Born tensor is that of the atom at its site's listed position, with a row for each direction of the field. An element's sites are numbered in the structure's order.", "The structure's stability wasn't tested in HSE06.", "The values leave out spin–orbit coupling.", "The remaining notes are on the crystal's structure and ground state.", "A real form can lie above another if it is made at high pressure or temperature. DFT can also misrank two forms, as r²SCAN puts rutile above anatase, and hcp Co above bcc.", "The gap in r²SCAN is typically 20 to 30% too narrow, by our tests."], "caution": "The crystal's structure or ground state is in some doubt; see the notes after the results.", "structure": {"cell": {"a": 5.26, "b": 24.391, "c": 7.402, "beta": 116.52}, "sites": [["Sc", "4e", 0.1213, 0.16, 0.129], ["Sc", "4e", 0.1653, 0.0291, 0.3644], ["Te", "4e", 0.2213, 0.6164, 0.0203], ["Te", "4e", 0.445, 0.5643, 0.6025], ["Te", "4e", 0.5088, 0.2235, 0.8394], ["O", "4e", 0.0405, 0.5468, 0.9462], ["O", "4e", 0.0578, 0.6191, 0.1988], ["O", "4e", 0.1424, 0.7257, 0.4305], ["O", "4e", 0.1858, 0.6159, 0.6119], ["O", "4e", 0.1892, 0.5166, 0.4082], ["O", "4e", 0.3054, 0.184, 0.9485], ["O", "4e", 0.4163, 0.0908, 0.2914], ["O", "4e", 0.4207, 0.2034, 0.3704], ["O", "4e", 0.4651, 0.5278, 0.8363]], "relaxed_in": "r²SCAN", "starting_structure": "a measured one from the Crystallography Open Database"}, "values": {"electronic_permittivity": 3.78, "refractive_index": 1.95, "principal_refractive_indices": [1.906, 1.951, 1.978], "birefringence": 0.071, "reflectance_below_the_gap": 0.103, "electronic_polarisability_Å3_per_formula_unit": 24.4, "electronic_permittivity_tensor": [[3.76, 0, 0.08], [0, 3.91, 0], [0.08, 0, 3.69]], "born_charges_e": [{"site": "Sc1", "mean": 4.3, "tensor": [[4.83, 0.05, 0.23], [0.89, 4.08, 0.28], [0.3, -0.4, 4.0]]}, {"site": "Sc2", "mean": 4.05, "tensor": [[4.26, -0.16, 0.28], [-0.09, 3.8, -0.15], [0.35, 0.28, 4.09]]}, {"site": "Te1", "mean": 3.68, "tensor": [[3.89, 0.65, -0.05], [0.76, 3.83, 0.64], [-0.18, 0.45, 3.34]]}, {"site": "Te2", "mean": 3.62, "tensor": [[2.91, -0.6, -0.24], [-0.86, 3.93, -0.1], [0.08, -0.28, 4.02]]}, {"site": "Te3", "mean": 3.37, "tensor": [[3.29, 0.18, 0.17], [-0.19, 4.14, -0.68], [0.11, -0.67, 2.68]]}, {"site": "O1", "mean": -2.17, "tensor": [[-1.97, -0.55, 0.17], [-0.46, -3.0, -0.22], [0.04, -0.77, -1.55]]}, {"site": "O2", "mean": -2.02, "tensor": [[-2.57, -0.09, 1.21], [0.53, -1.52, -0.49], [0.92, -0.08, -1.98]]}, {"site": "O3", "mean": -1.9, "tensor": [[-2.25, -0.71, -1.12], [-0.59, -1.67, -0.36], [-0.71, -0.29, -1.78]]}, {"site": "O4", "mean": -2.18, "tensor": [[-2.01, 0.57, -0.06], [1.35, -2.58, 0.41], [-0.13, 0.42, -1.94]]}, {"site": "O5", "mean": -2.09, "tensor": [[-1.59, 0.3, -0.52], [-0.05, -1.85, -0.65], [-1.15, -0.53, -2.84]]}, {"site": "O6", "mean": -2.16, "tensor": [[-2.89, -0.82, 1.23], [-1.16, -1.95, 0.69], [0.74, 0.18, -1.64]]}, {"site": "O7", "mean": -2.07, "tensor": [[-2.65, -0.48, -0.93], [-0.23, -1.9, 0.25], [-0.44, 0.02, -1.68]]}, {"site": "O8", "mean": -2.23, "tensor": [[-1.4, -0.17, -0.38], [-0.38, -3.57, -0.05], [-0.48, -0.67, -1.72]]}, {"site": "O9", "mean": -2.2, "tensor": [[-1.84, -0.39, -0.01], [-0.61, -1.74, 0.66], [0.56, 0.88, -3.0]]}]}, "ground_state": {"method": "r²SCAN", "program": "dft", "energy_above_hull_meV_per_atom": 7, "magnetic_order": "none"}, "notes_on_the_results": {"notes": ["The remaining notes are on the crystal's structure and ground state.", "The crystal lies 7 meV per atom above another structure of this formula, one built by analogy with a form of In₂Te₃O₉, in space group Pnma."]}, "run_times": {"this_property": ["HSE06 single point (56 atoms, 6 k-points): 67 s on 16 vCPUs (Intel Xeon).", "HSE06 DFPT permittivity and Born charges with their ground state (56 atoms, 6 k-points, further k-points of its own for the field's response): 6.9 min on 32 vCPUs (Intel Xeon).", "Together these used 4.0 vCPU-hours."]}}